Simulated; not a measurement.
{"formula": "MoRh2Pt2", "space_group": "C2/m", "property": "optical response and colour of a metal", "method": {"name": "r²SCAN", "program": "dft", "known_error": "In our tests on 21 metals, its reflectance near 633 nm missed the measured one by 4 percentage points in the median, but by 19 to 28 in copper, TiN and AuAl₂, and in an earlier test by 38 in VN."}, "notes": ["The spectrum is that of independent particles, without local fields or spin–orbit coupling. The free electrons' damping isn't calculated, but taken as 0.1 eV. The transitions between bands are smeared by 0.1 eV, and their lifetimes, which would smooth peaks and dips, are left out.", "A reflectance is a flat surface's at normal incidence, and the colour is that of its mirror reflection in daylight. They and ε are means over polarisations. The film is free-standing and has that mean ε, and the sunlight is AM1.5G. The sphere is far smaller than the wavelength, and a value for a range is a mean over photon energy.", "The lowest plasmon is taken as the first energy at which ε₁ rises through zero with an ε₂ under 2, or under 5 if that zero is sharp."], "structure": {"cell": {"a": 8.659, "b": 3.863, "c": 6.134, "beta": 134.6}, "sites": [["Mo", "2a", 0, 0, 0], ["Rh", "4i", 0.3927, 0, 0.1871], ["Pt", "4i", 0.2032, 0, 0.6026]], "relaxed_in": "r²SCAN", "starting_structure": "a calculated one from the Alexandria database"}, "values": {"unscreened_plasma_energy_of_free_electrons_eV": 4.93, "least_unscreened_plasma_energy_over_polarisations_eV": 4.52, "polarisation_of_plasmon_and_onset": "in the direction in which the crystal conducts best", "lowest_plasmon_eV": null, "interband_onset_eV": null, "reflectance_percent": {"450 nm": 71, "550 nm": 74, "633 nm": 73, "650 nm": 73}, "permittivity_at_633_nm": {"ε1": -17, "ε2": 53}, "interband_ε2": {"0.5 eV": 150, "0.75 eV": 96, "1 eV": 67, "1.25 eV": 54, "1.5 eV": 57, "2 eV": 50, "3 eV": 22, "5 eV": 6.3}, "plasmonic_quality_−ε1/ε2_at_633_nm": 0.32, "colour_CIELAB": {"L*": 89, "a*": -1, "b*": 2, "C*": 2}, "sunlight_absorbed_by_an_opaque_piece_percent": 27, "daylight_through_a_10_nm_film_percent": 8, "width_of_hyperbolic_range_eV": 0.0, "absorption_of_a_small_sphere_in_water_um2_per_um3": {"400 to 700 nm": 7.0, "700 to 1350 nm": 2.4}, "mean_interband_ε2_from_800_to_2500_nm": 78}, "ground_state": {"method": "r²SCAN", "program": "dft", "energy_above_hull_meV_per_atom": 51, "magnetic_order": "none"}, "notes_on_the_results": {"notes": ["The free electrons' plasma energy is 4.93 eV (5.2 along b, 5.0 at 13° from c and 4.5 at 58° from a). The plasmon is given for light polarised in the direction in which the crystal conducts best. That polarisation's ε₁ first rises through zero at 9.54 eV, but with an ε₂ of 2.8 that is too damped to count as a plasmon. With such a loss a zero counts only if its width is under a fifth of its energy, and this one's width is 6.07 eV. That polarisation has no plasmon up to 24 eV.", "For light polarised in the direction in which the crystal conducts best, the ε₂ of the transitions between bands is already over 1 at 0.3 eV, the lowest energy that is looked at, so no onset is given.", "The absorption of a small sphere of it in water has no strong, clear peak between 0.5 and 5 eV, but rises to 65 μm² per μm³ by 5 eV. The sphere's plasmon needs ε₁ near −3.5 and a small ε₂.", "From 1.28 eV to 1.70 eV, ε₁ is negative for one polarisation and positive for another. But to count as hyperbolic it has to be larger in size than ε₂ in both, and no such range is 0.05 eV wide. Within that stretch it comes nearest at 1.40 eV, where ε is −6.8 + 52i along b and 5.3 + 59i along a."]}, "run_times": {"this_property": ["r²SCAN single point with independent-particle optics (5 atoms, 864 k-points, 432-point k-mesh for the optics, 92 bands, k·p interpolation between the k-points): 88 s on 4 vCPUs (AMD EPYC)."]}}